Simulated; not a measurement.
{"formula": "Sr3Fe2O7", "space_group": "I4/mmm", "property": "relaxed structure and formation energy", "method": {"name": "r²SCAN+U (U = 2.5 eV on Fe)", "program": "dft", "known_error": "On oxides and halides with a U in our tests, it missed measured formation enthalpies by 0.03 eV per atom and volumes by 1% on average. Its competing phases and elements may have used any of our builds. Put on one zero, their energies agreed within 0.13 meV per atom in nine of ten, but about one magnetic run in fifty ended in another state."}, "notes": ["A learned potential took the relaxation's first steps, and DFT finished it. No distortion of lower symmetry was looked for, except any that an order of spins or orbitals brings, so the crystal may be unstable against one.", "The hull is built from a list of measured and predicted phases of these elements, in the same method. Most of those were relaxed by a learned potential and then loosely by DFT, which in a few left the potential's cell as it was.", "The energies of the metals with a U, and of O₂, F₂ and Cl₂, each have a shift that is fitted to measured formation enthalpies.", "The states at the Fermi level are averaged over about 0.1 eV.", "A label such as Sr1 counts that element's sites, in the structure's order.", "The formation energy is relative to fcc Sr (ferromagnetic in r²SCAN, unlike the real metal; the moments lower that metal by about 8 meV per Sr atom), Fe's fitted energy and O₂'s fitted energy.", "r²SCAN+U can choose the wrong magnetic order, or give one to a crystal that really has none."], "caution": "Some of these results are doubtful; see the notes after them.", "values": {"formation_energy_eV_per_atom": -2.403, "energy_above_hull_meV_per_atom": 0, "band_gap_eV": 0.0, "states_at_fermi_level_per_eV_per_atom": 0.09, "unenhanced_sommerfeld_coefficient_mJ_per_K2_per_mol_of_atoms": 0.22, "density_g_per_cm3": 5.41, "volume_Å3_per_atom": 12.44, "magnetic_order": "ferromagnetic", "kind_of_order_is_decided_in_this_method": false, "net_moment_μB_per_formula_unit": 8.0, "dimensions_of_bonding": 3, "is_polar": false, "nearest_neighbours_Å": {"Fe–O": 1.92, "Sr–O": 2.5}, "neighbours": {"Sr1": "12 O at 2.72 Å [SrO₁₂ cuboctahedron]", "Sr2": "9 O (1 at 2.50, 4 at 2.61 and 4 at 2.73 Å)", "Fe": "6 O (4 at 1.92, 1 at 1.94 and 1 at 1.96 Å) [FeO₆ octahedron]", "O1": "2 Fe at 1.96 Å (180° apart) and 4 Sr at 2.72 Å", "O2": "1 Fe at 1.94 Å and 5 Sr (1 at 2.50 and 4 at 2.73 Å)", "O3": "2 Fe at 1.92 Å (178° apart) and 4 Sr (2 at 2.61 and 2 at 2.72 Å)"}, "shortest_distances_of_other_pairs_Å": {"Sr–Fe": 3.23, "Sr–Sr": 3.7, "Fe–Fe": 3.85}, "lowest_mixture_of_other_formulas": [{"formula": "Sr4Fe3O10", "space_group": "I4/mmm", "share_of_atoms": 0.708, "formation_energy_eV_per_atom": -2.356, "structure_is_from": "Alexandria"}, {"formula": "Sr2FeO4", "space_group": "I4/mmm", "share_of_atoms": 0.292, "formation_energy_eV_per_atom": -2.517, "structure_is_from": "the Materials Project"}], "energy_above_that_mixture_meV_per_atom": 0}, "measured": ["The measured magnetic order is antiferromagnetic, in an incommensurate pattern, by neutron diffraction, on a single crystal, at low temperature (Peets et al., arXiv:1302.1815, 2013).", "The measured ordered moment of its Fe atoms is 3.58 ± 0.11 μB, the in-plane moment of an elliptical helix, smaller along c, at 10 K, by neutron diffraction, on a single crystal (Kim et al., Physical Review Letters, 2014).", "The measured Néel temperature is 115 K, by magnetometry and neutron diffraction, on a single crystal (Peets et al., arXiv:1302.1815, 2013).", "A real order can be non-collinear, or repeat over a longer distance than any of the few arrangements that are calculated.", "An ordered moment that is measured by neutrons includes the orbital part, and in an antiferromagnet is lowered by zero-point fluctuations of the spins, while a calculated one is the spin within a sphere.", "Measured on Sr3Fe2O7 (P4/mmm): volume 12.60 Å³/atom (diffraction)."], "structure": {"cell": {"a": 3.847, "c": 20.171}, "sites": [["Sr", "2a", 0, 0, 0], ["Sr", "4e", 0, 0, 0.1833], ["Fe", "4e", 0, 0, 0.4031], ["O", "2b", 0, 0, 0.5], ["O", "4e", 0, 0, 0.307], ["O", "8g", 0, 0.5, 0.0955]], "relaxed_in": "r²SCAN+U (U = 2.5 eV on Fe)", "before_relaxation": {"source": "a calculated one from the Materials Project", "space_group": "I4/mmm", "cell": {"a": 3.825, "c": 20.184}, "sites": [["Sr", "2a", 0, 0, 0], ["Sr", "4e", 0, 0, 0.1832], ["Fe", "4e", 0, 0, 0.4034], ["O", "2b", 0, 0, 0.5], ["O", "4e", 0, 0, 0.3075], ["O", "8g", 0, 0.5, 0.0952]]}}, "notes_on_the_results": {"notes": ["Through its 12 O, Sr1 shares faces with 6 Sr and 8 Fe, and corners with 12 Sr. Through its 9 O, Sr2 shares faces with 5 Sr and 4 Fe, edges with 4 Sr, and corners with 8 Sr and 1 Fe. Through its 6 O, Fe shares faces with 8 Sr, and corners with 1 Sr and 5 Fe (Fe–O–Fe 178 to 180°).", "No other structure of this formula was found to lie lower.", "The relaxed crystal is itself among the listed phases, one from the Materials Project, and the Materials Project or the COD lists a sample in its space group.", "The magnetic order is undecided, since the lowest states are too close to rank with confidence.", "The Fe ions lie on a symmetry axis and, by a rough count from the net moment, may have their d level partly filled, and no run started from a Jahn–Teller distortion that alternates from ion to ion. So r²SCAN+U could have missed a gap that needs such a distortion, or an order of the orbitals or charges.", "Occupations of the d shells' natural orbitals, out of 1 for each spin, with U = 2.5 eV on Fe: Fe, majority 1.00 × 3, 0.87 × 2 and minority 0.32, 0.28, 0.16 × 3.", "The electrons with a U may settle in several states, and this is the lowest that a search found in this cell.", "The crystal comes out as a metal with its U, which suits insulators: a U favours moments, and an order of charges or orbitals that would open a gap can be missed."]}, "run_times": {"relaxation_and_ground_state": ["r²SCAN+U single point, 16 runs (12 atoms, spin-polarised): from 7 s (72 k-points) to 14 s (243 k-points, light settings) on 4 vCPUs (AMD EPYC), summing to 2.9 min.", "r²SCAN+U single point, 12 runs (spin-polarised): from 8 s (24 atoms, 100 k-points, light settings) to 71 s (48 atoms, 180 k-points) on 16 vCPUs (AMD EPYC), summing to 3.7 min.", "r²SCAN+U search for the lowest filling of the orbitals, 2 runs (12 atoms, 25 k-points, spin-polarised, light settings): 7 to 8 s each on 4 vCPUs (AMD EPYC).", "r²SCAN+U relaxation, 4 runs (spin-polarised): from 12 s (12 atoms, 256 k-points, 6 steps) to 2.2 min (48 atoms, 180 k-points, 5 steps) on 16 vCPUs (AMD EPYC), summing to 4.1 min.", "r²SCAN+U single point (12 atoms, 243 k-points, light settings): 9 s on 4 vCPUs (AMD EPYC).", "r²SCAN+U single point with band energies, 2 runs (12 atoms, 784 k-points, spin-polarised): 10 s (bands at 7 k-points) and 19 s (bands at 157 k-points) on 16 vCPUs (AMD EPYC).", "Together these used 2.4 vCPU-hours."]}}